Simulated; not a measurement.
{"formula": "Ca2Ni3RhGa4", "space_group": "P-4m2", "property": "orbital make-up of the electronic states", "method": {"name": "r²SCAN, with Löwdin's projections of the states", "program": "our DFT code", "known_error": "In our tests on 61 crystals, our DFT code and VASP agreed within 0.05 eV on a centre and 1 point on a share nine times in ten, but another choice of orbitals often changes a share by 10 to 60% of itself, and typically moves a centre by 0.1 eV, or by 0.3 for an early metal's d and 0.7 for a metal's p."}, "notes": ["Our DFT code projects the states on free atoms' orbitals, made orthogonal by Löwdin's method, and our own script averages over energy, so counts and shares are approximate.", "A shell's centre is the mean energy of the middle 80% of its filled states, over all its element's atoms, and its marks are the means around their 10% and 90% points. Its count includes its share of the bonds, so a formally empty shell has one too.", "Energies are from the Fermi level, and states are counted down to −12 eV, or −17 for Ga 4s and Ga 4p. A shell may have gaps between its marks, so its centre is a mean and needn't be a level. Weight in a distant band can pull a mark far out, and the centre too.", "Densities of states are of both spins, and are converged to about 5%, except beside narrow peaks and in dips. Those at the Fermi level are averaged over about 0.1 eV, so beside a steep edge they take in its tail.", "The rest of the states lies in shells that aren't named, such as most elements' outer s, or in no orbital, as between the atoms. Most metals' empty p shells aren't projected on, so their neighbours' counts and shares take in part of that weight.", "The empty d shell of Ca is projected on for the shares, and not for the counts.", "The d shell of Ca is wide enough to take in part of the neighbours' states, so its weight at the Fermi level can be too high."], "values": {"filled_shells": {"Ni 3d": {"electrons_per_atom": 8.9, "centre_eV": -1.85, "lower_mark_eV": -3.0, "upper_mark_eV": -1.1}, "Rh 4d": {"electrons_per_atom": 8.5, "centre_eV": -2.57, "lower_mark_eV": -4.3, "upper_mark_eV": -1.2}, "Ga 4s": {"electrons_per_atom": 1.3, "centre_eV": -6.65, "lower_mark_eV": -8.8, "upper_mark_eV": -2.5}, "Ga 4p": {"electrons_per_atom": 2.5, "centre_eV": -2.9, "lower_mark_eV": -6.2, "upper_mark_eV": -0.6}}, "states_at_the_fermi_level_per_eV_per_atom": 0.44, "mean_states_per_eV_per_atom_in_ranges_from_the_fermi_level": {"−1.5 to 0 eV": 0.73, "−0.3 to 0 eV": 0.46, "0 to 0.3 eV": 0.46, "0 to 1.5 eV": 0.47}, "shares_at_the_fermi_level_percent": {"Ga 4p": 38, "Ni 3d": 28, "Ca 3d": 14, "Rh 4d": 7, "Ga 4s": 5, "the rest": 8}, "states_at_the_fermi_level_per_eV_per_atom_of_its_element": {"Ca 3d": 0.32, "Ni 3d": 0.41, "Rh 4d": 0.3, "Ga 4s": 0.055, "Ga 4p": 0.42}}, "structure": {"cell": {"a": 4.138, "c": 9.772}, "sites": [["Ca", "2g", 0, 0.5, 0.2478], ["Ni", "1a", 0, 0, 0], ["Ni", "2g", 0, 0.5, 0.6259], ["Rh", "1b", 0.5, 0.5, 0], ["Ga", "1c", 0.5, 0.5, 0.5], ["Ga", "1d", 0, 0, 0.5], ["Ga", "2g", 0, 0.5, 0.8686]], "relaxed_in": "r²SCAN", "starting_structure": "a calculated one from the Alexandria database"}, "ground_state": {"method": "r²SCAN", "program": "our DFT code", "energy_above_hull_meV_per_atom": 30, "magnetic_order": "none"}, "notes_on_the_results": {"notes": ["Within 1.5 eV of the Fermi level the density of states, per eV and atom and averaged over about 0.1 eV, is highest (2.53) at the lower end of that range. Within 1.5 eV of the Fermi level it is lowest (0.39) at +1.30 eV."]}, "run_times": {"this_property": ["Our DFT code, r²SCAN single point with density of states, 2 runs (10 atoms, 324 k-points, 1,792-point k-mesh for the density of states): 34 s each on 16 vCPUs (AMD EPYC).", "Of these, the runs added for the analysis of the shells (methods run: r²SCAN) used 9.1 vCPU-minutes.", "Of these, the runs added for the analysis of the Fermi level (methods run: r²SCAN) used 9.1 vCPU-minutes.", "A calculation may also rest on runs that weren't added for it."]}}